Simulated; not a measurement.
{"formula": "KNd2CuS4", "space_group": "Cmcm", "property": "large polarons", "method": {"name": "r²SCAN, by Fröhlich's model and Feynman's solution of it, from the band masses, the Born charges and the vibrations at Γ", "program": "our DFT code", "known_error": "In our tests on six simple semiconductors and halides, the electrons' coupling lay within 20% of the value that follows from measurements in five (listed by Devreese, arXiv:cond-mat/0004497) and was half of it in CuCl (whose measured phonon we took from memory), and holes, edges of d or f bands and compounds of Pb, Bi or Po weren't tested; none of those tests used our PAW files with 4f in the core."}, "notes": ["With 4f held in the core, the band edges are those of the other electrons, and the real crystal may have a 4f level between them.", "Masses are in electron masses, at the polar phonons' energy from each band edge, and α is the Fröhlich coupling. The model leaves out short-range forces, which can trap a carrier whatever its α.", "Here k is in the reciprocal vectors of the cell that is given.", "The remaining notes are on the crystal's structure and ground state.", "Nd is calculated as trivalent, with its 4f electrons held in the core, so their moment and levels are left out. Its PAW file is pslibrary's, regenerated with an added f projector that was set by agreement with VASP.", "r²SCAN puts Cu's and Ag's filled d levels too high, so such a compound's gap is typically 0.6 to 1.1 eV too narrow, and can close."], "caution": "Some of these results are doubtful; see the notes after them.", "structure": {"cell": {"a": 4.067, "b": 13.876, "c": 14.003}, "sites": [["K", "4c", 0, 0.1068, 0.25], ["Nd", "8f", 0, 0.3652, 0.0622], ["Cu", "4c", 0, 0.8371, 0.25], ["S", "4a", 0, 0, 0], ["S", "4c", 0, 0.4294, 0.25], ["S", "8f", 0, 0.2634, 0.6159]], "relaxed_in": "r²SCAN", "starting_structure": "a measured one from the Crystallography Open Database"}, "values": {"electron_frohlich_coupling": 1.93, "electron_polaron_binding_meV": 60, "electron_polaron_mass_m_e": 1.0, "hole_frohlich_coupling": 2.32, "hole_polaron_binding_meV": 73, "hole_polaron_mass_m_e": 1.7, "mean_longitudinal_polar_phonon_meV": 31}, "ground_state": {"method": "r²SCAN", "program": "our DFT code", "energy_above_hull_meV_per_atom": 0, "magnetic_order_without_4f_moments": "none"}, "notes_on_the_results": {"notes": ["ε∞ is 5.92 and ε₀ is 14.9, and 1/ε∞ − 1/ε₀, as a mean over directions, is 0.101. The longitudinal polar modes that screen most lie between 16 and 40 meV.", "Electrons, at the zone-boundary point k = (0, 1, 0): the conductivity mass is 0.64, and α uses ⟨√m⟩² = 0.76. Summed over the polar modes, α is 1.93, and with a mean phonon of 30 meV the length √(ħ/2mω) is 12.9 Å. The polaron is bound by 60.1 meV, and its mass is 1.0. With the band's anisotropy, the coupling is taken to add to the polaron's mass as α = 2.32 would in a round band. By direction and band, the masses run from about 0.32 to 2.2 or more, so one mass stands for them only roughly.", "Holes, at Γ: the conductivity mass is 0.90, and α uses ⟨√m⟩² = 1.1. Summed over the polar modes, α is 2.32, and with a mean phonon of 31 meV the length √(ħ/2mω) is 10.6 Å. The polaron is bound by 73.3 meV, and its mass is 1.7. With the band's anisotropy, the coupling is taken to add to the polaron's mass as α = 2.93 would in a round band. By direction and band, the masses run from about 0.38 to 3.2 or more, so one mass stands for them only roughly.", "With so narrow a calculated gap, ε∞ and a light band's mass can be far off, and the polarons' values with them."]}, "run_times": {"this_property": ["Our DFT code, r²SCAN DFPT Γ-point phonons, permittivity and Born charges with their ground state (16 atoms, 80 k-points, 320-point k-mesh for the field's response in a reduced basis): 23 min on 16 vCPUs (AMD EPYC).", "Our DFT code, r²SCAN single point with band energies, 2 runs (16 atoms, 24 k-points, bands at 56 k-points): 7 to 8 s each on 16 vCPUs (AMD EPYC).", "Together these used 6.3 vCPU-hours."]}}